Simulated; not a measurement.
{"material": "amorphous SiO₂/largely crystalline HfO₂ with an oxide layer of 75% Pr and 25% Sr", "family": "dipole layers between amorphous silica and largely crystalline hafnia", "design": {"dopant": "Sr", "codopant": "Pr", "share": 75}, "added_cations_1e14_per_cm2": {"Pr": 5.44, "Sr": 1.81}, "method": "Learned potentials made this structure. NEP89 quenched the two films, and PET-MAD relaxed them, and then, with every mass set to 25 u, melted the middle of the stack at 5000 K, held it at 3200 K for 4.5 ps, cooled it to 1400 K in 9 ps and then to 100 K, and relaxed it. r²SCAN in our DFT code at 500 eV (PAW, Γ point, dipole correction) then relaxed it for up to 12 steps, towards 0.12 eV/Å. Atoms tagged 0 stayed where the potentials put them, and those tagged 2 moved as one body. The undoped stacks' and crystalline oxides' values were calculated beforehand in our DFT code, with the same PAW files. A threshold shift is the vacuum step of a blank, which is the same stack with a layer of HfO₂, less this stack's. The learned potential is poor for open 4f shells, so it melted La in place of Pr, and only the DFT relaxation tells the two apart. There Pr is trivalent, with its 4f electrons held in the core, so their levels are left out of the gap.", "check_against_measurements": "This method missed its check: for six elements, differences between mean shifts were 0.32 V off, where 0.25 was allowed and predicting no change gives 0.44. That supports a large change's direction, and not its size. The other quantities are unchecked. No measured shift was compared for Pr. Measured with Sr alone, in other stacks: the most negative of five caps of unknown dose (Kirsch et al., Applied Physics Letters, 2008), whose shifts were 0.25 to 0.6 V in size (Sivasubramani et al., VLSI Symposium 2007).", "limits": "There is no silicon channel, gate metal or fixed charge, and the layer was put at the interface by hand. The potentials have no explicit long-range electrostatics. PET-MAD's energies favour large dipoles more than r²SCAN's do, so it probably exaggerates differences between layers. The slab's free faces can set its gap. The melt's height is fixed by an assumed volume for each oxide, which the added thickness mostly repeats.", "note": "This is one small glass. Its step scatters from glass to glass by 0.6 to 1.2 V, depending on the layer, so only the mean of many is a prediction. A state's shares are as our DFT code divides it among the atoms, and another division would give other shares.", "caution": "Some of these results are doubtful; see the notes after them.", "zero_of_the_shifts": "The blank only adds HfO₂ to HfO₂, which should shift nothing, yet its vacuum step lies 0.26 ± 0.05 V from that of the stack with no layer, for an unknown cause. So the zero of these shifts is unsure by about that much, and those from the blank were mostly more negative than the measured ones.", "threshold_shift_of_all_cells_V": {"mean": -0.801, "standard_error": 0.067, "cells": 128, "mean_from_the_stack_with_no_layer": -0.536}, "r2SCAN": {"vacuum_step_hafnia_less_silica_eV": -1.011, "slab_gap_eV": 4.003, "highest_filled_state_shares": {"Si": 0.0, "O": 0.96, "Hf": 0.02, "Sr": 0.0, "Pr": 0.02}, "lowest_empty_state_shares": {"Si": 0.0, "O": 0.4, "Hf": 0.6, "Sr": 0.0, "Pr": 0.0}, "threshold_shift_V": -0.407, "largest_force_left_eV_per_angstrom": 0.119, "dopants": {"Pr": {"effective_coordination_number": 5.78, "oxygen_bond_angstrom": 2.425, "share_of_its_oxygens_on_Si": 0.45, "share_of_its_oxygens_on_Hf": 0.59}, "Sr": {"effective_coordination_number": 5.63, "oxygen_bond_angstrom": 2.559, "share_of_its_oxygens_on_Si": 0.45, "share_of_its_oxygens_on_Hf": 0.55}}, "Si_O_Si_bridges": 43, "oxygens_on_one_Si": 10, "O_O_bonds": 0}, "structure_from_the_learned_potentials": {"cell_angstrom": [10.5, 10.5, 29.0], "elements": "Si O O Si Si Si Si O O Si Si O Si O O O O O O Si O O Si O O O O Si O Si O Si O O O O O O Si O O O Si O Si O Si Si O Si O Si Si O O Si O O O O O O O Si O Si O O O O O O O O O Hf Hf Hf O O O Hf O Hf O Hf O Hf Hf Hf O O O Hf O O Hf Hf O O Hf Hf O O O Hf O O Hf O O Hf O O O O O Hf Hf O O Hf O O Hf O O Hf Hf O O O O O O O O O O O Hf O O O O O Sr O Pr Pr O O Pr O O Pr Sr Pr O Pr O O O", "tags": "0001100000110101011101100110010111110111010011111000110111100100101010101212122222122221221121121121212111221112112121221122122221112112112111221111111111111111111", "positions_angstrom": [[0.76, 0.581, 5.811], [4.452, 4.374, 7.977], [8.65, 3.185, 6.7], [3.985, 4.631, 12.166], [8.772, 4.296, 10.324], [4.683, 7.5, 6.51], [5.706, 1.906, 5.904], [0.191, 9.733, 6.518], [2.17, 0.05, 5.158], [8.631, 1.666, 6.111], [6.517, 6.117, 10.276], [5.022, 6.384, 9.76], [9.533, 9.768, 7.66], [0.37, 3.8, 12.747], [4.379, 6.017, 5.898], [10.411, 6.146, 13.888], [1.183, 1.844, 6.736], [1.782, 0.011, 10.631], [9.388, 5.443, 11.372], [8.439, 1.546, 11.868], [5.341, 3.475, 5.639], [5.591, 10.248, 9.488], [5.547, 3.878, 14.477], [3.704, 10.429, 7.414], [3.813, 7.754, 7.866], [6.348, 9.385, 12.061], [1.41, 6.068, 11.759], [9.352, 4.511, 7.304], [2.787, 3.875, 6.0], [1.702, 2.882, 12.872], [4.206, 8.718, 5.52], [0.116, 5.393, 12.482], [10.23, 9.938, 9.093], [4.902, 2.441, 14.75], [8.347, 1.593, 13.465], [6.934, 1.223, 11.242], [7.197, 1.58, 5.361], [7.404, 7.067, 9.271], [3.241, 4.327, 9.095], [6.748, 6.599, 11.768], [8.646, 0.603, 7.353], [3.822, 4.125, 10.626], [1.56, 3.396, 6.948], [2.054, 3.38, 8.493], [3.615, 7.046, 9.305], [3.828, 6.255, 12.408], [2.512, 7.268, 11.96], [2.996, 1.057, 10.812], [3.019, 7.919, 10.538], [7.62, 7.162, 7.659], [9.89, 1.242, 5.118], [4.726, 0.668, 8.444], [5.801, 0.051, 11.111], [2.202, 2.292, 11.461], [8.622, 8.436, 7.656], [0.245, 10.001, 10.623], [7.191, 4.644, 10.069], [3.709, 1.499, 9.42], [5.409, 4.246, 12.839], [9.582, 4.357, 8.9], [0.354, 4.46, 6.669], [0.176, 8.578, 11.334], [4.675, 0.869, 5.184], [4.265, 4.461, 6.353], [9.552, 0.365, 11.427], [3.661, 10.243, 5.788], [2.588, 5.815, 9.095], [8.454, 5.859, 7.075], [7.054, 4.091, 14.973], [5.608, 1.663, 7.52], [8.904, 2.864, 11.025], [6.298, 7.531, 6.772], [10.002, 4.989, 20.141], [6.497, 1.526, 23.88], [4.52, 7.105, 17.859], [5.059, 1.525, 22.354], [6.266, 1.562, 18.071], [10.314, 5.02, 22.35], [6.171, 10.274, 22.067], [8.942, 5.019, 23.818], [3.645, 6.78, 21.875], [10.309, 1.524, 22.351], [9.804, 6.788, 18.053], [5.056, 8.526, 22.36], [3.643, 10.278, 21.872], [7.644, 10.273, 23.452], [8.903, 3.264, 21.867], [3.556, 6.949, 19.574], [7.647, 6.772, 23.452], [7.648, 3.269, 23.45], [4.73, 8.481, 20.317], [10.222, 8.432, 20.235], [3.686, 8.53, 23.832], [9.18, 6.806, 15.622], [7.482, 5.291, 19.612], [8.897, 6.774, 21.868], [3.898, 10.275, 19.776], [8.911, 10.139, 19.776], [1.245, 8.525, 23.879], [4.368, 5.052, 19.951], [2.394, 6.774, 23.457], [8.518, 3.46, 19.705], [6.18, 3.273, 22.059], [10.074, 1.536, 20.273], [2.321, 8.133, 13.275], [0.514, 4.96, 17.999], [0.931, 3.272, 22.059], [6.503, 5.021, 23.88], [0.711, 1.638, 18.578], [5.066, 10.319, 18.122], [1.873, 4.75, 16.498], [2.396, 3.272, 23.453], [4.61, 2.923, 17.913], [0.678, 1.697, 16.592], [0.923, 6.774, 22.066], [10.308, 8.361, 16.133], [0.921, 10.275, 22.066], [8.737, 6.872, 19.786], [2.392, 10.276, 23.456], [8.938, 8.524, 23.822], [10.405, 10.188, 18.355], [4.03, 9.029, 16.821], [3.687, 1.525, 23.828], [3.652, 3.271, 21.871], [3.606, 3.134, 19.66], [6.172, 6.775, 22.068], [1.25, 5.022, 23.879], [10.308, 8.525, 22.352], [5.063, 5.022, 22.355], [5.13, 8.683, 15.232], [2.652, 8.971, 18.815], [7.751, 8.571, 19.43], [8.894, 10.275, 21.865], [1.821, 3.528, 18.854], [4.938, 1.577, 20.226], [6.498, 8.524, 23.882], [2.265, 8.073, 16.406], [1.721, 6.53, 18.814], [1.245, 1.528, 23.881], [7.668, 1.268, 19.486], [0.787, 8.304, 17.98], [7.297, 3.337, 18.006], [3.691, 5.023, 23.824], [8.937, 1.519, 23.825], [9.838, 3.206, 18.234], [4.299, 0.525, 11.68], [1.276, 9.923, 14.736], [4.689, 5.109, 15.225], [2.434, 6.243, 14.994], [6.083, 6.97, 14.11], [1.618, 1.797, 14.007], [2.526, 1.217, 19.357], [6.053, 5.273, 17.562], [3.225, 0.163, 16.027], [7.199, 1.133, 16.418], [2.875, 2.472, 16.037], [6.121, 0.392, 14.374], [8.479, 8.187, 11.81], [8.242, 7.757, 13.982], [8.883, 2.758, 15.81], [2.864, 4.021, 13.212], [9.737, 4.956, 16.289], [7.29, 6.667, 16.223]]}, "structure_after_r2SCAN": {"cell_angstrom": [10.5, 10.5, 29.0], "elements": "Si O O Si Si Si Si O O Si Si O Si O O O O O O Si O O Si O O O O Si O Si O Si O O O O O O Si O O O Si O Si O Si Si O Si O Si Si O O Si O O O O O O O Si O Si O O O O O O O O O Hf Hf Hf O O O Hf O Hf O Hf O Hf Hf Hf O O O Hf O O Hf Hf O O Hf Hf O O O Hf O O Hf O O Hf O O O O O Hf Hf O O Hf O O Hf O O Hf Hf O O O O O O O O O O O Hf O O O O O Sr O Pr Pr O O Pr O O Pr Sr Pr O Pr O O O", "tags": "0001100000110101011101100110010111110111010011111000110111100100101010101212122222122221221121121121212111221112112121221122122221112112112111221111111111111111111", "positions_angstrom": [[0.76, 0.581, 5.811], [4.452, 4.374, 7.977], [8.65, 3.185, 6.7], [3.871, 4.552, 12.102], [8.716, 4.238, 10.278], [4.683, 7.5, 6.51], [5.706, 1.906, 5.904], [0.191, 9.733, 6.518], [2.17, 0.05, 5.158], [8.631, 1.666, 6.111], [6.476, 6.042, 10.204], [4.985, 6.335, 9.711], [9.533, 9.768, 7.66], [0.292, 3.683, 12.54], [4.379, 6.017, 5.898], [10.457, 5.978, 13.832], [1.183, 1.844, 6.736], [1.749, -0.103, 10.668], [9.284, 5.381, 11.356], [8.422, 1.483, 11.792], [5.341, 3.475, 5.639], [5.604, 10.218, 9.434], [5.342, 3.543, 14.328], [3.704, 10.429, 7.414], [3.813, 7.754, 7.866], [6.326, 9.306, 11.967], [1.345, 5.968, 11.617], [9.352, 4.511, 7.304], [2.787, 3.875, 6.0], [1.605, 2.774, 12.747], [4.206, 8.718, 5.52], [0.077, 5.289, 12.389], [10.261, 9.936, 9.062], [4.653, 2.128, 14.446], [8.427, 1.584, 13.375], [6.9, 1.182, 11.212], [7.197, 1.58, 5.361], [7.382, 7.041, 9.263], [3.218, 4.341, 9.059], [6.675, 6.479, 11.707], [8.646, 0.603, 7.353], [3.775, 4.09, 10.567], [1.56, 3.396, 6.948], [2.054, 3.38, 8.493], [3.588, 7.028, 9.281], [3.73, 6.164, 12.39], [2.408, 7.19, 11.892], [2.963, 0.952, 10.783], [2.99, 7.876, 10.521], [7.62, 7.162, 7.659], [9.89, 1.242, 5.118], [4.726, 0.668, 8.444], [5.797, 0.002, 11.053], [2.184, 2.225, 11.355], [8.622, 8.436, 7.656], [0.2, 9.904, 10.609], [7.143, 4.578, 9.96], [3.686, 1.443, 9.416], [5.297, 4.125, 12.752], [9.582, 4.357, 8.9], [0.354, 4.46, 6.669], [0.085, 8.46, 11.256], [4.675, 0.869, 5.184], [4.265, 4.461, 6.353], [9.487, 0.26, 11.379], [3.661, 10.243, 5.788], [2.552, 5.818, 9.025], [8.454, 5.859, 7.075], [6.83, 3.779, 14.86], [5.608, 1.663, 7.52], [8.855, 2.774, 10.896], [6.298, 7.531, 6.772], [9.84, 4.528, 19.856], [6.303, 1.08, 23.598], [4.29, 6.653, 17.597], [4.865, 1.079, 22.072], [6.06, 1.124, 17.786], [10.12, 4.574, 22.068], [5.977, 9.828, 21.785], [8.748, 4.573, 23.536], [3.451, 6.334, 21.593], [10.115, 1.078, 22.069], [9.647, 6.348, 17.774], [4.862, 8.08, 22.078], [3.449, 9.832, 21.59], [7.45, 9.827, 23.17], [8.709, 2.818, 21.585], [3.365, 6.508, 19.317], [7.453, 6.326, 23.17], [7.454, 2.823, 23.168], [4.554, 8.036, 20.048], [10.053, 7.976, 19.952], [3.492, 8.084, 23.55], [9.068, 6.484, 15.522], [7.325, 4.836, 19.335], [8.703, 6.328, 21.586], [3.739, 9.839, 19.528], [8.693, 9.698, 19.508], [1.051, 8.079, 23.597], [4.207, 4.613, 19.678], [2.2, 6.328, 23.175], [8.39, 2.98, 19.408], [5.986, 2.827, 21.777], [9.857, 1.154, 20.004], [2.157, 8.024, 13.202], [0.363, 4.536, 17.674], [0.737, 2.826, 21.777], [6.309, 4.575, 23.598], [0.57, 1.205, 18.342], [4.915, 9.858, 17.894], [1.697, 4.428, 16.173], [2.202, 2.826, 23.171], [4.453, 2.516, 17.642], [0.683, 1.135, 16.378], [0.729, 6.328, 21.784], [10.066, 8.116, 16.038], [0.727, 9.829, 21.784], [8.56, 6.404, 19.504], [2.198, 9.83, 23.174], [8.744, 8.078, 23.541], [10.22, 9.802, 18.172], [3.822, 8.618, 16.614], [3.493, 1.079, 23.546], [3.458, 2.825, 21.589], [3.439, 2.693, 19.396], [5.978, 6.329, 21.787], [1.056, 4.576, 23.597], [10.114, 8.079, 22.07], [4.869, 4.576, 22.074], [4.688, 7.967, 14.978], [2.47, 8.566, 18.606], [7.582, 8.107, 19.165], [8.7, 9.829, 21.583], [1.72, 3.078, 18.451], [4.78, 1.154, 19.945], [6.304, 8.078, 23.6], [2.009, 7.829, 16.235], [1.542, 6.101, 18.558], [1.051, 1.082, 23.599], [7.484, 0.792, 19.174], [0.577, 7.924, 17.821], [7.154, 2.87, 17.732], [3.497, 4.577, 23.542], [8.743, 1.073, 23.543], [9.712, 2.742, 17.922], [4.278, 0.413, 11.64], [1.066, 9.737, 14.674], [4.507, 4.726, 15.154], [2.451, 6.068, 14.821], [6.073, 6.449, 14.018], [1.508, 1.656, 13.845], [2.343, 0.807, 19.226], [5.87, 4.84, 17.364], [3.315, -0.179, 15.699], [6.866, 0.7, 16.088], [2.712, 2.233, 15.858], [5.439, -0.118, 14.239], [8.38, 8.085, 11.808], [8.157, 7.442, 13.91], [8.584, 2.382, 15.601], [2.74, 3.936, 13.123], [9.544, 4.541, 16.035], [7.173, 6.281, 16.121]]}, "notes_on_the_results": {"known_limit": "Where our DFT code holds a lanthanide's 4f shell in the core, it uses pslibrary's PAW files with an added f projector. That projector was set by agreement with VASP, so a repeat in VASP isn't wholly independent. "}, "run_times": ["melt and quench of 2 cells with the learned potential PET-MAD, 64 runs (163 atoms): 2,326 to 5,967 s each on 4 vCPUs (AMD EPYC, Intel Xeon).", "r²SCAN relaxation in our DFT code, 128 runs (163 atoms): 181 to 1,067 s each on 16 vCPUs (AMD EPYC, Intel Xeon).", "HSE06 single point in our DFT code, 4 runs (163 atoms): 485 to 1,467 s each on 16 vCPUs (AMD EPYC, Intel Xeon)."]}